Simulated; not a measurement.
{"formula": "YbMoO4Cl", "space_group": "P-1", "property": "magnetic ground state among collinear orders", "method": {"name": "r²SCAN", "program": "dft", "known_error": "On compounds of Ce, Yb and the actinides in our tests, it told rightly whether a magnet has a net moment or is an antiferromagnet in 29 of 41, and gave moments to 30 of 43 that have no magnetic order."}, "notes": ["The moments are spins alone, and a site's is that within a sphere whose radius is about 0.4 of its atom's shortest bond.", "The values with spin–orbit coupling rest on a further run, with no atom moved and the spins started along c. All the others leave it out.", "r²SCAN binds trivalent Yb too weakly, by about 0.6 eV for each Yb atom beyond its usual error, and divalent YbCl₂ by 0.4, in our tests against measurement. It also puts Yb's filled 4f levels too high, which narrows the gap of a compound of divalent Yb or closes it.", "Beside the open 4f shell of trivalent Ce, Eu or Yb, the gap in r²SCAN usually opens at the 4f levels, and was 4 to 8 times too narrow in our tests on five oxides."], "caution": "Some of these results are doubtful; see the notes after them.", "values": {"magnetic_order": "ferromagnetic", "kind_of_order_is_decided_in_this_method": false, "net_moment_μB_per_formula_unit": 1.0, "magnetisation_T": 0.098, "site_moments_μB": {"Yb": 0.92, "Cl": 0.04}, "with_spin_orbit": {"sizes_of_spin_moments_μB": {"Yb": 0.84}, "net_spin_moment_μB_per_formula_unit": 0.91}, "without_it_on_the_same_k_points": {"sizes_of_spin_moments_μB": {"Yb": 0.92}, "net_spin_moment_μB_per_formula_unit": 1.0}, "list_of_orders_from_another_structure_or_filling": [{"order": "spins opposed in half of the Yb–Yb pairs at 4.02 Å, none at 4.33 Å and none at 6.27 Å", "energy_meV_per_magnetic_atom": -3.9}, {"order": "spins opposed in half of the Yb–Yb pairs at 4.02 Å, all at 4.33 Å and none at 6.27 Å", "energy_meV_per_magnetic_atom": -3.5}, {"order": "spins opposed in half of the Yb–Yb pairs at 4.02 Å, none at 4.33 Å and all at 6.27 Å", "energy_meV_per_magnetic_atom": -3.5}, {"order": "another order", "energy_meV_per_magnetic_atom": -0.5}, {"order": "spins opposed in all of the Yb–Yb pairs at 4.02 Å, none at 4.33 Å and none at 6.27 Å", "energy_meV_per_magnetic_atom": -0.3}, {"order": "parallel spins", "energy_meV_per_magnetic_atom": 0}]}, "structure": {"cell": {"a": 5.9, "b": 6.506, "c": 6.856, "alpha": 73.89, "beta": 77.69, "gamma": 70.92}, "sites": [["Yb", "2i", 0.2424, 0.2006, 0.3657], ["Mo", "2i", 0.3815, 0.356, 0.7643], ["O", "2i", 0.0944, 0.5201, 0.6989], ["O", "2i", 0.3608, 0.251, 0.0292], ["O", "2i", 0.4197, 0.4775, 0.3077], ["O", "2i", 0.475, 0.1312, 0.63], ["Cl", "2i", 0.0007, 0.9652, 0.2716]], "relaxed_in": "r²SCAN", "starting_structure": "a calculated one from the Materials Project"}, "ground_state": {"method": "r²SCAN", "program": "dft", "energy_above_hull_meV_per_atom": 0}, "notes_on_the_results": {"notes": ["By their coarse meshes of k-points, the list's energies can be several meV off.", "The runs in the list of orders had another structure, spin state or filling of the orbitals than the ground state, so their energies don't measure the coupling of its spins.", "The crystal's relaxation began in space group C2/m with 14 atoms in the primitive cell, and didn't keep that symmetry.", "Learned potentials relaxed some other structures of this formula and put them higher, and DFT didn't calculate them, so one may still be lower.", "The magnetic order is undecided, since the lowest states are too close to rank with confidence. One of them has opposed spins and no net moment, and the values are for another.", "This is the lowest state found from 14 collinear starts. The list's distances and energies, per Yb, are from rougher runs with fewer k-points, on the structure to which parallel spins first relaxed. With the two compared states relaxed and with the full k-points, the best other state lies 0.1 meV per Yb higher. The list leaves out further states, from +0.3 up.", "Parallel spins gain 50 meV per Yb by a distortion that changes the crystal's symmetry, to which an opposed order led, and the comparison allows for that. Much of that gain may come from another filling of the f orbitals, and not from the atoms' moves."]}}